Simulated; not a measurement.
{"formula": "ThFe5P3", "space_group": "Pnma", "property": "orbital make-up of the electronic states", "method": {"name": "r²SCAN, with Löwdin's projections of the states", "program": "our DFT code", "known_error": "In our tests on 61 crystals, our DFT code and VASP agreed within 0.05 eV on a centre and 1 point on a share nine times in ten, but another choice of orbitals often changes a share by 10 to 60% of itself, and typically moves a centre by 0.1 eV, or by 0.3 for an early metal's d and 0.7 for a metal's p."}, "notes": ["Our DFT code projects the states on free atoms' orbitals, made orthogonal by Löwdin's method, and our own script averages over energy, so counts and shares are approximate.", "A shell's centre is the mean energy of the middle 80% of its filled states, over all its element's atoms, and its marks are the means around their 10% and 90% points. Its count includes its share of the bonds, so a formally empty shell has one too.", "Energies are from the Fermi level, and states are counted down to −12 eV, or −17 for Th 6d and P 3p. A shell may have gaps between its marks, so its centre is a mean and needn't be a level. Weight in a distant band can pull a mark far out, and the centre too.", "Densities of states are of both spins, and are converged to about 5%, except beside narrow peaks and in dips. Those at the Fermi level are averaged over about 0.1 eV, so beside a steep edge they take in its tail.", "The rest of the states lies in shells that aren't named, such as most elements' outer s, or in no orbital, as between the atoms. Most metals' empty p shells aren't projected on, so their neighbours' counts and shares take in part of that weight.", "The d shell of Th is wide enough to take in part of the neighbours' states, so its weight in the filled states and at the Fermi level can be too high.", "The f shell of Th is empty in the free atom, so its count is mixed in from other states, and its weight in the filled states and at the Fermi level depends much on the projection.", "These states are calculated without spin–orbit coupling, which would split Th 5f and Th 6d.", "The remaining notes are on the crystal's structure and ground state.", "r²SCAN puts the magnetic metals Cr, Fe and Co too low in energy beside many of their compounds, so one that has been made can seem unstable, most of all where that element is among its competing phases.", "r²SCAN can give a metal moments that are too large, or that the real one lacks, and can choose the wrong order."], "caution": "The crystal's structure or ground state is in some doubt; see the notes after the results.", "values": {"filled_shells": {"Th 6d": {"electrons_per_atom": 3.2, "centre_eV": -3.65, "lower_mark_eV": null, "upper_mark_eV": -0.7}, "Th 5f": {"electrons_per_atom": 0.7, "centre_eV": -2.07, "lower_mark_eV": -5.6, "upper_mark_eV": -0.3}, "Fe 3d": {"electrons_per_atom": 6.8, "centre_eV": -2.79, "lower_mark_eV": -5.1, "upper_mark_eV": -0.8}, "P 3p": {"electrons_per_atom": 3.8, "centre_eV": -4.9, "lower_mark_eV": -6.9, "upper_mark_eV": -1.6}}, "states_at_the_fermi_level_per_eV_per_atom": 0.49, "mean_states_per_eV_per_atom_in_ranges_from_the_fermi_level": {"−1.5 to 0 eV": 0.75, "−0.3 to 0 eV": 0.53, "0 to 0.3 eV": 0.5, "0 to 1.5 eV": 0.7}, "shares_at_the_fermi_level_percent": {"Fe 3d": 70, "P 3p": 12, "Th 6d": 6, "Th 5f": 5, "the rest": 7}, "states_at_the_fermi_level_per_eV_per_atom_of_its_element": {"Th 6d": 0.25, "Th 5f": 0.24, "Fe 3d": 0.62, "P 3p": 0.18}}, "structure": {"cell": {"a": 11.894, "b": 3.879, "c": 10.746}, "sites": [["Th", "4c", 0.2025, 0.25, 0.0979], ["Fe", "4c", 0.1959, 0.25, 0.8069], ["Fe", "4c", 0.1771, 0.25, 0.3917], ["Fe", "4c", 0.4374, 0.25, 0.9767], ["Fe", "4c", 0.4776, 0.25, 0.2071], ["Fe", "4c", 0.5028, 0.25, 0.5837], ["P", "4c", 0.1158, 0.25, 0.6041], ["P", "4c", 0.3899, 0.25, 0.7706], ["P", "4c", 0.3835, 0.25, 0.4071]], "relaxed_in": "r²SCAN", "starting_structure": "a calculated one from the Materials Project"}, "ground_state": {"method": "r²SCAN", "program": "our DFT code", "energy_above_hull_meV_per_atom": 63, "magnetic_order": "ferromagnetic", "kind_of_order_is_decided_in_this_method": false}, "notes_on_the_results": {"notes": ["Part of Th 6d lies far down, among the s bands, which pull its lower mark down to −9.8 eV, so that isn't given as a value.", "Within 1.5 eV of the Fermi level the density of states, per eV and atom and averaged over about 0.1 eV, is highest (1.01) at −1.30 eV. Within 1.5 eV of the Fermi level it is lowest (0.47) at +0.10 eV.", "The remaining notes are on the crystal's structure and ground state.", "The crystal's relaxation moved far from the starting structure.", "The magnetic order is undecided, since the lowest states are too close to rank with confidence."]}, "run_times": {"this_property": ["Our DFT code, r²SCAN single point with density of states (36 atoms, 108 k-points, 612-point k-mesh for the density of states, spin-polarised): 6.6 min on 16 vCPUs (AMD EPYC)."]}}